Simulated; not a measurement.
{"material": "amorphous SiO₂/largely crystalline HfO₂ with an oxide layer of 75% Pa and 25% Ga", "family": "dipole layers between amorphous silica and largely crystalline hafnia", "design": {"dopant": "Pa", "codopant": "Ga", "share": 25}, "added_cations_1e14_per_cm2": {"Ga": 1.81, "Pa": 5.44}, "method": "Learned potentials made this structure. NEP89 quenched the two films, and PET-MAD relaxed them, and then, with every mass set to 25 u, melted the middle of the stack at 5000 K, held it at 3200 K for 4.5 ps, cooled it to 1400 K in 9 ps and then to 100 K, and relaxed it. r²SCAN at 500 eV (PAW, Γ point, dipole correction) then relaxed it for up to 12 steps, towards 0.12 eV/Å. Atoms tagged 0 stayed where the potentials put them, and those tagged 2 moved as one body. The undoped stacks' and crystalline oxides' values were calculated beforehand in the DFT code, with the same PAW files. A threshold shift is the vacuum step of a blank, which is the same stack with a layer of HfO₂, less this stack's.", "check_against_measurements": "This method missed its check: for six elements, differences between mean shifts were 0.32 V off, where 0.25 was allowed and predicting no change gives 0.44. That supports a large change's direction, and not its size. The other quantities are unchecked. No measured shift was compared for Ga. No measured shift was compared for Pa.", "limits": "There is no silicon channel, gate metal or fixed charge, and the layer was put at the interface by hand. The potentials have no explicit long-range electrostatics. PET-MAD's energies favour large dipoles more than r²SCAN's do, so it probably exaggerates differences between layers. The slab's free faces can set its gap. The melt's height is fixed by an assumed volume for each oxide, which the added thickness mostly repeats.", "note": "This is one small glass. Its step scatters from glass to glass by 0.6 to 1.2 V, depending on the layer, so only the mean of many is a prediction. A state's shares are as the DFT code divides it among the atoms, and another division would give other shares.", "zero_of_the_shifts": "The blank only adds HfO₂ to HfO₂, which should shift nothing, yet its vacuum step lies 0.26 ± 0.05 V from that of the stack with no layer, for an unknown cause. So the zero of these shifts is unsure by about that much, and those from the blank were mostly more negative than the measured ones. This layer's mean shift is negative from the blank and positive from the stack with no layer, so the calculation doesn't show which way it moves a threshold.", "threshold_shift_of_all_cells_V": {"mean": -0.136, "standard_error": 0.065, "cells": 128, "mean_from_the_stack_with_no_layer": 0.129}, "r2SCAN": {"vacuum_step_hafnia_less_silica_eV": -1.343, "slab_gap_eV": 3.017, "highest_filled_state_shares": {"Si": 0.01, "O": 0.82, "Hf": 0.02, "Pa": 0.16, "Ga": 0.0}, "lowest_empty_state_shares": {"Si": 0.0, "O": 0.1, "Hf": 0.01, "Pa": 0.89, "Ga": 0.0}, "threshold_shift_V": -0.441, "largest_force_left_eV_per_angstrom": 0.092, "dopants": {"Ga": {"effective_coordination_number": 4.21, "oxygen_bond_angstrom": 1.865, "share_of_its_oxygens_on_Si": 0.67, "share_of_its_oxygens_on_Hf": 0.22}, "Pa": {"effective_coordination_number": 4.97, "oxygen_bond_angstrom": 2.159, "share_of_its_oxygens_on_Si": 0.24, "share_of_its_oxygens_on_Hf": 0.69}}, "Si_O_Si_bridges": 38, "oxygens_on_one_Si": 19, "O_O_bonds": 0}, "structure_from_the_learned_potentials": {"cell_angstrom": [10.5, 10.5, 30.0], "elements": "Si Si Si O O Si O Si O O O O O Si O Si O Si O O O Si O O Si O O O O O Si Si Si O Si Si O Si O O O O Si O Si O O O O O Si Si O O O Si Si O O O Si O O Si O O O O O O O O O O Hf O Hf Hf Hf O O Hf O O O O O O Hf Hf O Hf Hf O O Hf Hf O O Hf Hf Hf O O O Hf O Hf O Hf Hf O O O O O Hf O O Hf O O O O O O O O O O Hf O O O O O Hf O O Hf O O O Hf O O O Pa Pa Pa O O O Pa O O O O O O Pa O O O O Ga Pa O O Ga", "tags": "01111111100001010101110111110010001100111110011111000000000100001001011121112222112112211221212212122121211122121112112211112121121122212122222111111111111111111111111111", "positions_angstrom": [[6.223, 4.49, 6.79], [7.029, 3.364, 9.68], [8.629, 1.772, 13.527], [8.614, 3.646, 17.579], [2.64, 5.169, 14.463], [1.39, 5.634, 11.013], [1.03, 4.996, 9.559], [5.443, 2.527, 17.183], [0.962, 7.23, 11.019], [4.187, 0.811, 6.139], [7.568, 8.087, 6.241], [6.368, 3.982, 8.318], [7.666, 4.291, 6.042], [4.089, 5.846, 14.34], [9.73, 7.758, 7.722], [7.076, 6.044, 11.472], [4.166, 2.169, 8.333], [6.986, 9.815, 12.648], [9.373, 4.705, 7.976], [9.382, 3.973, 15.201], [7.23, 4.631, 10.661], [2.512, 0.86, 11.361], [4.89, 8.663, 6.594], [1.731, 9.92, 11.314], [1.786, 0.793, 14.324], [5.213, 4.813, 13.893], [2.45, 8.329, 15.598], [5.494, 9.86, 13.233], [3.679, 10.112, 8.433], [10.27, 10.38, 7.45], [7.04, 0.926, 9.854], [9.988, 9.17, 8.463], [6.169, 7.696, 7.05], [6.127, 0.39, 8.615], [7.417, 8.504, 9.787], [3.973, 6.857, 11.557], [9.416, 6.224, 5.692], [9.2, 7.764, 6.187], [7.855, 0.659, 12.629], [3.01, 5.588, 11.266], [7.698, 3.059, 13.327], [8.735, 1.279, 15.1], [1.76, 8.56, 10.467], [8.571, 9.499, 9.14], [10.389, 3.931, 8.989], [7.896, 7.265, 10.679], [6.138, 2.172, 10.5], [9.669, 3.454, 10.32], [3.351, 8.057, 10.621], [7.88, 8.582, 13.032], [9.216, 4.729, 6.346], [3.746, 9.859, 6.813], [6.428, 7.874, 8.673], [5.076, 3.48, 6.184], [2.205, 9.547, 6.272], [0.645, 10.102, 6.116], [0.906, 2.618, 6.447], [0.977, 9.071, 9.084], [0.717, 1.18, 5.644], [7.574, 5.902, 13.006], [3.995, 2.358, 6.713], [5.842, 6.102, 6.752], [2.51, 2.918, 6.321], [4.596, 0.791, 9.096], [5.524, 6.554, 11.249], [0.59, 2.769, 8.067], [10.373, 3.712, 5.77], [3.975, 0.756, 10.614], [10.183, 8.895, 5.421], [1.354, 2.196, 15.121], [8.06, 2.036, 9.231], [3.935, 7.124, 13.217], [9.754, 4.74, 22.757], [4.851, 8.738, 17.279], [7.024, 4.377, 14.579], [8.559, 8.872, 20.713], [1.005, 0.605, 23.05], [6.254, 8.514, 24.146], [2.75, 3.267, 24.149], [6.254, 9.987, 22.757], [2.75, 1.069, 18.804], [9.561, 2.145, 20.495], [6.253, 2.015, 22.564], [0.985, 1.117, 20.828], [6.339, 8.399, 15.274], [4.502, 1.97, 24.522], [1.003, 1.975, 24.522], [4.736, 1.017, 17.12], [6.16, 7.063, 16.932], [9.753, 3.269, 24.149], [2.755, 9.99, 22.763], [9.989, 7.533, 20.272], [6.25, 3.266, 24.148], [4.692, 3.231, 20.449], [1.004, 7.223, 24.522], [9.756, 8.518, 24.151], [0.933, 10.186, 19.113], [2.754, 2.018, 22.563], [1.662, 2.085, 10.783], [4.503, 0.604, 23.048], [4.501, 5.852, 23.042], [6.276, 1.767, 20.368], [6.256, 7.264, 22.56], [4.293, 6.003, 20.871], [7.999, 1.971, 24.52], [2.611, 1.83, 16.852], [5.834, 5.398, 18.209], [2.905, 2.169, 20.528], [8.004, 7.221, 24.516], [1.003, 5.857, 23.046], [4.184, 4.814, 19.261], [0.999, 4.418, 24.575], [8.979, 8.627, 15.827], [0.986, 0.407, 17.079], [7.17, 7.566, 18.592], [4.502, 4.412, 24.57], [0.963, 5.033, 18.612], [2.728, 6.199, 18.738], [9.759, 2.02, 22.565], [2.754, 8.516, 24.149], [10.146, 3.879, 19.768], [6.37, 2.529, 18.497], [4.511, 6.601, 15.704], [8.002, 0.872, 21.013], [8.002, 4.413, 24.571], [8.034, 6.181, 20.859], [9.756, 9.99, 22.762], [10.392, 8.637, 18.431], [3.096, 0.474, 15.327], [6.252, 4.737, 22.757], [2.706, 7.504, 20.347], [0.726, 10.1, 14.441], [4.505, 7.219, 24.515], [2.752, 7.267, 22.562], [9.764, 7.269, 22.563], [4.424, 0.752, 20.88], [8.002, 5.852, 23.044], [1.038, 8.781, 20.746], [2.75, 4.74, 22.76], [8.003, 0.602, 23.049], [4.506, 9.66, 24.574], [8.002, 9.662, 24.574], [1.006, 9.666, 24.579], [4.352, 10.056, 18.706], [2.339, 3.832, 19.648], [0.811, 5.952, 16.667], [10.131, 2.006, 12.99], [8.002, 4.886, 19.132], [4.428, 9.026, 15.047], [6.66, 8.438, 20.462], [10.121, 6.87, 14.363], [9.714, 6.152, 18.747], [4.572, 8.53, 20.254], [0.583, 4.991, 14.789], [7.761, 3.303, 20.548], [6.256, 3.08, 15.922], [1.033, 6.178, 20.748], [6.259, 10.358, 19.378], [6.881, 9.854, 10.792], [7.487, 6.117, 15.689], [9.785, 2.096, 16.72], [2.608, 1.09, 12.966], [0.724, 4.741, 12.228], [1.057, 3.299, 17.342], [9.737, 1.125, 18.765], [0.31, 2.951, 11.627], [0.402, 8.485, 15.993], [4.005, 3.356, 17.416], [2.608, 9.021, 18.832], [8.234, 7.41, 14.402]]}, "structure_after_r2SCAN": {"cell_angstrom": [10.5, 10.5, 30.0], "elements": "Si Si Si O O Si O Si O O O O O Si O Si O Si O O O Si O O Si O O O O O Si Si Si O Si Si O Si O O O O Si O Si O O O O O Si Si O O O Si Si O O O Si O O Si O O O O O O O O O O Hf O Hf Hf Hf O O Hf O O O O O O Hf Hf O Hf Hf O O Hf Hf O O Hf Hf Hf O O O Hf O Hf O Hf Hf O O O O O Hf O O Hf O O O O O O O O O O Hf O O O O O Hf O O Hf O O O Hf O O O Pa Pa Pa O O O Pa O O O O O O Pa O O O O Ga Pa O O Ga", "tags": "01111111100001010101110111110010001100111110011111000000000100001001011121112222112112211221212212122121211122121112112211112121121122212122222111111111111111111111111111", "positions_angstrom": [[6.223, 4.49, 6.79], [7.059, 3.376, 9.653], [8.584, 1.92, 13.52], [8.622, 4.336, 17.309], [2.825, 5.501, 14.513], [1.523, 5.63, 10.931], [1.066, 4.982, 9.518], [5.48, 3.193, 17.021], [1.083, 7.217, 10.99], [4.187, 0.811, 6.139], [7.568, 8.087, 6.241], [6.368, 3.982, 8.318], [7.666, 4.291, 6.042], [4.243, 6.223, 14.196], [9.73, 7.758, 7.722], [7.188, 6.104, 11.32], [4.166, 2.169, 8.333], [6.88, 9.917, 12.58], [9.373, 4.705, 7.976], [9.479, 4.371, 14.903], [7.304, 4.666, 10.581], [2.585, 0.823, 11.4], [4.89, 8.663, 6.594], [1.831, 9.871, 11.322], [1.802, 1.133, 14.342], [5.347, 5.176, 13.75], [2.42, 8.683, 15.159], [5.319, 10.013, 12.897], [3.679, 10.112, 8.433], [10.27, 10.38, 7.45], [7.064, 0.961, 9.807], [9.988, 9.17, 8.463], [6.169, 7.696, 7.05], [6.127, 0.39, 8.615], [7.42, 8.536, 9.762], [4.072, 6.918, 11.364], [9.416, 6.224, 5.692], [9.2, 7.764, 6.187], [7.788, 0.699, 12.815], [3.153, 5.603, 11.1], [7.685, 3.206, 13.207], [8.727, 1.685, 15.144], [1.835, 8.556, 10.401], [8.571, 9.499, 9.14], [10.389, 3.931, 8.989], [8.035, 7.291, 10.547], [6.196, 2.198, 10.503], [9.704, 3.464, 10.338], [3.425, 8.066, 10.389], [7.667, 8.588, 12.861], [9.216, 4.729, 6.346], [3.746, 9.859, 6.813], [6.428, 7.874, 8.673], [5.076, 3.48, 6.184], [2.205, 9.547, 6.272], [0.645, 10.102, 6.116], [0.906, 2.618, 6.447], [0.977, 9.071, 9.084], [0.717, 1.18, 5.644], [7.813, 5.996, 12.804], [3.995, 2.358, 6.713], [5.842, 6.102, 6.752], [2.51, 2.918, 6.321], [4.596, 0.791, 9.096], [5.644, 6.644, 11.128], [0.59, 2.769, 8.067], [10.373, 3.712, 5.77], [4.021, 0.765, 10.618], [10.183, 8.895, 5.421], [1.527, 2.707, 14.788], [8.086, 2.059, 9.168], [3.95, 7.327, 12.969], [9.754, 5.507, 22.519], [4.792, 9.281, 17.076], [7.18, 4.686, 14.377], [8.542, 9.604, 20.463], [1.005, 1.372, 22.812], [6.254, 9.28, 23.908], [2.75, 4.033, 23.911], [6.254, 10.754, 22.519], [2.768, 1.737, 18.597], [9.55, 2.844, 20.295], [6.254, 2.781, 22.326], [0.986, 1.852, 20.591], [6.297, 9.229, 15.147], [4.502, 2.737, 24.284], [1.004, 2.742, 24.284], [4.762, 1.72, 16.988], [6.361, 7.803, 16.62], [9.754, 4.035, 23.911], [2.755, 10.757, 22.525], [9.95, 8.224, 20.037], [6.251, 4.032, 23.91], [4.678, 3.978, 20.192], [1.004, 7.99, 24.284], [9.757, 9.284, 23.913], [0.925, 10.88, 18.921], [2.754, 2.784, 22.325], [1.724, 2.067, 10.898], [4.504, 1.37, 22.81], [4.502, 6.618, 22.804], [6.258, 2.494, 20.161], [6.257, 8.03, 22.322], [4.273, 6.736, 20.617], [8.0, 2.737, 24.282], [2.653, 2.532, 16.663], [5.895, 6.143, 18.009], [2.921, 2.888, 20.288], [8.005, 7.987, 24.278], [1.003, 6.623, 22.808], [4.203, 5.558, 18.991], [1.0, 5.184, 24.337], [8.936, 8.759, 15.582], [0.92, 1.326, 16.983], [7.267, 8.273, 18.337], [4.502, 5.178, 24.332], [0.978, 5.715, 18.343], [2.714, 6.909, 18.496], [9.76, 2.786, 22.327], [2.755, 9.282, 23.911], [10.156, 4.49, 19.389], [6.402, 3.313, 18.331], [4.702, 7.176, 15.426], [7.985, 1.607, 20.788], [8.002, 5.179, 24.333], [8.062, 6.934, 20.597], [9.756, 10.756, 22.524], [10.428, 9.318, 18.142], [3.024, 0.861, 15.465], [6.253, 5.504, 22.519], [2.708, 8.214, 20.11], [0.634, 10.55, 14.557], [4.505, 7.985, 24.277], [2.753, 8.034, 22.324], [9.765, 8.036, 22.325], [4.431, 1.516, 20.685], [8.003, 6.619, 22.806], [0.996, 9.492, 20.508], [2.751, 5.506, 22.522], [8.004, 1.368, 22.811], [4.506, 10.427, 24.336], [8.003, 10.428, 24.336], [1.006, 10.432, 24.341], [4.352, 10.684, 18.396], [2.36, 4.496, 19.287], [0.827, 6.59, 16.426], [10.077, 2.031, 12.926], [7.998, 5.57, 18.885], [4.325, 9.446, 14.797], [6.657, 9.139, 20.198], [10.312, 7.128, 14.087], [9.713, 6.823, 18.514], [4.572, 9.249, 20.006], [0.775, 5.257, 14.631], [7.798, 4.053, 20.336], [6.356, 3.532, 15.752], [1.022, 6.886, 20.511], [6.226, 11.065, 19.166], [6.944, 9.943, 10.76], [7.482, 6.541, 15.419], [9.736, 2.682, 16.675], [2.74, 0.961, 13.026], [0.906, 4.763, 12.199], [1.094, 4.056, 16.891], [9.623, 1.706, 18.639], [0.355, 2.987, 11.64], [0.384, 8.772, 15.834], [4.074, 4.077, 17.162], [2.572, 9.708, 18.598], [8.452, 7.538, 14.102]]}, "run_times": ["melt and quench of 2 cells with the learned potential PET-MAD, 64 runs (170 atoms): 2,707 to 6,638 s each on 4 vCPUs (AMD EPYC, Intel Xeon).", "r²SCAN relaxation, 128 runs (170 atoms): 291 to 1,567 s each on 16 vCPUs (AMD EPYC, Intel Xeon).", "HSE06 single point, 4 runs (170 atoms): 476 to 1,054 s each on 16 vCPUs (AMD EPYC, Intel Xeon)."]}